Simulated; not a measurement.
{"formula": "RhIn3", "space_group": "P4_2/mnm", "property": "orbital make-up of the electronic states", "method": {"name": "r²SCAN, with Löwdin's projections of the states", "program": "our DFT code", "known_error": "In our tests on 61 crystals, our DFT code and VASP agreed within 0.05 eV on a centre and 1 point on a share nine times in ten, but another choice of orbitals often changes a share by 10 to 60% of itself, and typically moves a centre by 0.1 eV, or by 0.3 for an early metal's d and 0.7 for a metal's p."}, "notes": ["Our DFT code projects the states on free atoms' orbitals, made orthogonal by Löwdin's method, and our own script averages over energy, so counts and shares are approximate.", "A shell's centre is the mean energy of the middle 80% of its filled states, over all its element's atoms, and its marks are the means around their 10% and 90% points. Its count includes its share of the bonds, so a formally empty shell has one too.", "Energies are from the Fermi level, and states are counted down to −12 eV, or −17 for In 5s and In 5p. A shell may have gaps between its marks, so its centre is a mean and needn't be a level. Weight in a distant band can pull a mark far out, and the centre too.", "Densities of states are of both spins, and are converged to about 5%, except beside narrow peaks and in dips. Those at the Fermi level are averaged over about 0.1 eV, so beside a steep edge they take in its tail.", "The rest of the states lies in shells that aren't named, such as most elements' outer s, or in no orbital, as between the atoms. Most metals' empty p shells aren't projected on, so their neighbours' counts and shares take in part of that weight.", "These states are calculated without spin–orbit coupling, which would split In 5p."], "caution": "The crystal's structure or ground state is in some doubt; see the notes after the results.", "structure": {"cell": {"a": 7.027, "c": 7.19}, "sites": [["Rh", "4f", 0.1562, 0.1562, 0], ["In", "4c", 0, 0.5, 0], ["In", "8j", 0.3484, 0.3484, 0.258]], "relaxed_in": "r²SCAN", "starting_structure": "a calculated one from the Materials Project"}, "values": {"filled_shells": {"Rh 4d": {"electrons_per_atom": 8.5, "centre_eV": -3.0, "lower_mark_eV": -4.7, "upper_mark_eV": -1.5}, "In 5s": {"electrons_per_atom": 1.1, "centre_eV": -5.95, "lower_mark_eV": -8.9, "upper_mark_eV": -2.6}, "In 5p": {"electrons_per_atom": 1.9, "centre_eV": -3.69, "lower_mark_eV": -7.8, "upper_mark_eV": -0.8}}, "states_at_the_fermi_level_per_eV_per_atom": 0.19, "mean_states_per_eV_per_atom_in_ranges_from_the_fermi_level": {"−1.5 to 0 eV": 0.33, "−0.3 to 0 eV": 0.25, "0 to 0.3 eV": 0.2, "0 to 1.5 eV": 0.42}, "shares_at_the_fermi_level_percent": {"In 5p": 57, "Rh 4d": 30, "In 5s": 11, "the rest": 2}, "states_at_the_fermi_level_per_eV_per_atom_of_its_element": {"Rh 4d": 0.23, "In 5s": 0.027, "In 5p": 0.15}}, "ground_state": {"method": "r²SCAN", "program": "our DFT code", "energy_above_hull_meV_per_atom": 0, "magnetic_order": "none"}, "notes_on_the_results": {"notes": ["Within 1.5 eV of the Fermi level the density of states, per eV and atom and averaged over about 0.1 eV, is highest (0.67) at the lower end of that range. Within 1.5 eV of the Fermi level it is lowest (0.041) at −0.80 eV.", "The remaining notes are on the crystal's structure and ground state.", "Learned potentials relaxed some other structures of this formula and put them higher, and DFT didn't calculate them, so one may still be lower."]}, "run_times": {"this_property": ["Our DFT code, r²SCAN single point with density of states (16 atoms, 5×5×5 k-mesh, 900-point k-mesh for the density of states): 42 s on 16 vCPUs (AMD EPYC)."]}}